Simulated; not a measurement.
{"formula": "Mg4Zn3", "space_group": "I4/mmm", "property": "plasma frequency and Fermi velocity", "method": {"name": "r²SCAN", "program": "The DFT code and BoltzTraP2 26.3.1", "known_error": "In our tests on 28 metals, its plasma frequencies missed the measured ones by 13% in the median and were mostly too high, most of all in the magnets Fe and FeSn, at 1.7 and 2.6 times the measured."}, "notes": ["BoltzTraP2 interpolated the bands from 1054 irreducible k-points. The sums over the Fermi surface are at 300 K, without spin–orbit coupling. The plasma frequency is Drude's, unscreened. All electrons are taken to have one mean free path λ, which isn't calculated. Correlations that make electrons heavier are left out."], "caution": "The crystal's structure or ground state is in some doubt; see the notes after the results.", "structure": {"cell": {"a": 3.108, "c": 26.715}, "sites": [["Mg", "4e", 0, 0, 0.1544], ["Mg", "4e", 0, 0, 0.4335], ["Zn", "2a", 0, 0, 0], ["Zn", "4e", 0, 0, 0.2771]], "relaxed_in": "r²SCAN", "starting_structure": "a calculated one from the Alexandria database"}, "values": {"plasma_frequency_eV": 7.96, "rms_fermi_velocity_1e5_m_per_s": 12.0, "resistivity_times_mean_free_path_1e-16_ohm_m2": 9.77, "lowest_plasma_frequency_eV": 7.67, "highest_plasma_frequency_eV": 8.1, "resistivity_times_mean_free_path_along_best_axis_1e-16_ohm_m2": 9.54, "resistivity_times_mean_free_path_along_worst_axis_1e-16_ohm_m2": 10.3}, "ground_state": {"method": "r²SCAN", "program": "dft", "energy_above_hull_meV_per_atom": 82, "magnetic_order": "none"}, "notes_on_the_results": {"notes": ["The plasma frequency is 8.10 eV in the ab plane and 7.67 along c, with a root mean square of 7.96. On their own k-mesh, these sums have 0.31 states per eV and atom at the Fermi level.", "The resistivity times λ is 9.54 × 10⁻¹⁶ Ω m² in the ab plane and 10.3 along c, with a harmonic mean of 9.77.", "The remaining notes are on the crystal's structure and ground state.", "Another structure of this formula, one from Alexandria in space group P6/mmm, lies 49 meV per atom below the crystal."]}, "run_times": {"this_property": ["r²SCAN single point with band energies, 2 runs (7 atoms, 324 k-points): 12 s (bands at 72 k-points) and 42 s (bands at 198 k-points) on 4 vCPUs (Intel Xeon).", "r²SCAN single point with band energies, 5 runs (7 atoms, 324 k-points): from 6 s (bands at 320 k-points) to 37 s (bands at 1,054 k-points) on 16 vCPUs (Intel Xeon), summing to 89 s.", "BoltzTraP2, band interpolation and Boltzmann transport, 4 runs (7 atoms): from 11 s (6 bands, 416 irreducible k-points) to 15 s (6 bands, 1,054 irreducible k-points) on 4 vCPUs (AMD EPYC), summing to 55 s.", "Together these used 31 vCPU-minutes."]}}